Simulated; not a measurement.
{"material": "amorphous Ti₀.₇Al₀.₃O₁.₈₅ on 4H-SiC", "family": "amorphous insulators on GaN and silicon carbide", "design": {"channel": "4H-SiC", "host": "Ti", "guest": "Al", "share": 0.3, "nitrogen": 0}, "what": "one periodic stack of amorphous Ti₀.₇Al₀.₃O₁.₈₅ and 4H-SiC(0001), with two interfaces", "formula": "Al10Ti24C120H24O75Si120", "method": "Quenched from the melt with the learned potential PET-MAD, and partly relaxed in r²SCAN with the channel's inner planes held. The barriers use this stack's line-up, HSE06 edges for the channel, and dielectric-dependent PBE0 edges for the vibrating glass. The channel is two mirrored halves, whose backs are capped with hydrogen and face each other across a gap.", "check_against_measurements": {"summary": "Barriers for holes were compared with 18 photoemission values from three groups, mostly of simple oxides on GaN. A change of insulator within one group's values was 0.63 eV off, against 1.03 eV for predicting no change, but among the metal oxides alone it was hardly better than predicting no change. Barriers for electrons failed the same check (1.6 eV off, no better than no change), and oxynitrides, the interface's own dipole and the other properties are unchecked.", "properties": {"barrier for holes": {"bar": "missed, with an error in a change of 0.63 eV, where 0.5 was allowed and predicting no change gives 1.03", "least_change_taken_as_resolved": "0.65 eV"}}, "failed": {"barrier for electrons": "an error in a change of 1.63 eV, against a bar of 0.50 and 1.60 for predicting no change"}}, "known_limit": "Against 12 measured cases on GaN and SiC, ten of this method's conduction edges were within about 0.8 eV, as often high as low. MgO's was about 3 eV too low, and that of an oxide of Al and Ti 1.5 eV too high. So a change in the barrier for electrons between insulators was no better than predicting none.", "caveats": ["By our own rule, a cell is partly crystallised if its cations' strongest Bragg peak is over half a perfect crystal's. Glassy ones have 0.15 to 0.4 of it, and some lie between.", "The hybrid's gaps of these glasses can miss those of real films by about 2 eV either way. Silica's is 9.9 eV against a measured 8.9 (Afanas'ev and Stesmans, 2000), and MgO's barriers on GaN are 2.3 eV for holes and 0.1 for electrons, against a measured 1.2 and 2.8 (Supardan and colleagues, 2019)."], "why_null": "On GaN, this method put the conduction edge about 3 eV too low for MgO, and 1.5 eV too high for an oxide of Al and Ti, so it gives no barrier for electrons for insulators like those.", "quench_ps": 14.1, "partly_crystallised": false, "strongest_bragg_peak_of_the_cations": 0.293, "barriers_ev": {"electrons": null, "holes": 2.387}, "r2scan_gap_at_one_k_point_ev": 1.397, "largest_force_left_ev_angstrom": 0.27, "structure_from_learned_potential": {"lattice_angstrom": [[9.228, 5.328, 0.0], [-9.228, 5.328, 0.0], [0.0, 0.0, 44.9]], "sites_fractional": [["Si", 0.0039, 0.5044, 0.6101], ["Si", 0.1669, 0.8331, 0.6096], ["Si", 0.0019, 0.0031, 0.6109], ["Si", 0.1615, 0.3349, 0.61], ["Si", 0.3339, 0.6727, 0.6104], ["Si", 0.3314, 0.1705, 0.6108], ["Si", 0.4986, 0.502, 0.6133], ["Si", 0.664, 0.8332, 0.6099], ["Si", 0.5048, 0.0041, 0.6112], ["Si", 0.6671, 0.3378, 0.6111], ["Si", 0.8351, 0.6745, 0.6109], ["Si", 0.8345, 0.1727, 0.6103], ["C", 0.168, 0.6683, 0.5951], ["C", 0.3357, 0.0041, 0.5977], ["C", 0.1659, 0.1699, 0.596], ["C", 0.3327, 0.5027, 0.5979], ["C", 0.5001, 0.8367, 0.5958], ["C", 0.4998, 0.3366, 0.5975], ["C", 0.6649, 0.6667, 0.5969], ["C", 0.8333, 0.0023, 0.5975], ["C", 0.6674, 0.1716, 0.5964], ["C", 0.8346, 0.5049, 0.5977], ["C", 0.0015, 0.8377, 0.5962], ["C", 0.9988, 0.3364, 0.5954], ["Si", 0.167, 0.6666, 0.5539], ["Si", 0.334, 0.0009, 0.5549], ["Si", 0.1664, 0.167, 0.5543], ["Si", 0.3335, 0.5005, 0.555], ["Si", 0.4997, 0.8339, 0.5542], ["Si", 0.4999, 0.3341, 0.555], ["Si", 0.6659, 0.6661, 0.5548], ["Si", 0.8334, 0.0004, 0.5548], ["Si", 0.6666, 0.1675, 0.5545], ["Si", 0.8335, 0.5008, 0.5549], ["Si", 0.0001, 0.8341, 0.5544], ["Si", 0.9998, 0.3338, 0.554], ["C", 0.1667, 0.5, 0.5404], ["C", 0.3333, 0.8333, 0.5404], ["C", 0.1667, 1.0, 0.5404], ["C", 0.3333, 0.3333, 0.5404], ["C", 0.5, 0.6667, 0.5404], ["C", 0.5, 0.1667, 0.5404], ["C", 0.6667, 0.5, 0.5404], ["C", 0.8333, 0.8333, 0.5404], ["C", 0.6667, 1.0, 0.5404], ["C", 0.8333, 0.3333, 0.5404], ["C", 0.0, 0.6667, 0.5404], ["C", 0.0, 0.1667, 0.5404], ["Si", 0.1667, 0.5, 0.4982], ["Si", 0.3333, 0.8333, 0.4982], ["Si", 0.1667, 1.0, 0.4982], ["Si", 0.3333, 0.3333, 0.4982], ["Si", 0.5, 0.6667, 0.4982], ["Si", 0.5, 0.1667, 0.4982], ["Si", 0.6667, 0.5, 0.4982], ["Si", 0.8333, 0.8333, 0.4982], ["Si", 0.6667, 1.0, 0.4982], ["Si", 0.8333, 0.3333, 0.4982], ["Si", 0.0, 0.6667, 0.4982], ["Si", 0.0, 0.1667, 0.4982], ["C", 0.1667, 0.6667, 0.4841], ["C", 0.3333, 0.0, 0.4841], ["C", 0.1667, 0.1667, 0.4841], ["C", 0.3333, 0.5, 0.4841], ["C", 0.5, 0.8333, 0.4841], ["C", 0.5, 0.3333, 0.4841], ["C", 0.6667, 0.6667, 0.4841], ["C", 0.8333, 0.0, 0.4841], ["C", 0.6667, 0.1667, 0.4841], ["C", 0.8333, 0.5, 0.4841], ["C", 0.0, 0.8333, 0.4841], ["C", 0.0, 0.3333, 0.4841], ["Si", 0.1667, 0.6667, 0.4421], ["Si", 0.3333, 0.0, 0.4421], ["Si", 0.1667, 0.1667, 0.4421], ["Si", 0.3333, 0.5, 0.4421], ["Si", 0.5, 0.8333, 0.4421], ["Si", 0.5, 0.3333, 0.4421], ["Si", 0.6667, 0.6667, 0.4421], ["Si", 0.8333, 0.0, 0.4421], ["Si", 0.6667, 0.1667, 0.4421], ["Si", 0.8333, 0.5, 0.4421], ["Si", 0.0, 0.8333, 0.4421], ["Si", 0.0, 0.3333, 0.4421], ["C", 1.0, 0.5, 0.4282], ["C", 0.1667, 0.8333, 0.4282], ["C", 0.0, 0.0, 0.4282], ["C", 0.1667, 0.3333, 0.4282], ["C", 0.3333, 0.6667, 0.4282], ["C", 0.3333, 0.1667, 0.4282], ["C", 0.5, 0.5, 0.4282], ["C", 0.6667, 0.8333, 0.4282], ["C", 0.5, 1.0, 0.4282], ["C", 0.6667, 0.3333, 0.4282], ["C", 0.8333, 0.6667, 0.4282], ["C", 0.8333, 0.1667, 0.4282], ["Si", 1.0, 0.5, 0.386], ["Si", 0.1667, 0.8333, 0.386], ["Si", 0.0, 0.0, 0.386], ["Si", 0.1667, 0.3333, 0.386], ["Si", 0.3333, 0.6667, 0.386], ["Si", 0.3333, 0.1667, 0.386], ["Si", 0.5, 0.5, 0.386], ["Si", 0.6667, 0.8333, 0.386], ["Si", 0.5, 1.0, 0.386], ["Si", 0.6667, 0.3333, 0.386], ["Si", 0.8333, 0.6667, 0.386], ["Si", 0.8333, 0.1667, 0.386], ["C", 0.1667, 0.6667, 0.372], ["C", 0.3333, 0.0, 0.372], ["C", 0.1667, 0.1667, 0.372], ["C", 0.3333, 0.5, 0.372], ["C", 0.5, 0.8333, 0.372], ["C", 0.5, 0.3333, 0.372], ["C", 0.6667, 0.6667, 0.372], ["C", 0.8333, 0.0, 0.372], ["C", 0.6667, 0.1667, 0.372], ["C", 0.8333, 0.5, 0.372], ["C", 0.0, 0.8333, 0.372], ["C", 0.0, 0.3333, 0.372], ["H", 0.1667, 0.6667, 0.3482], ["H", 0.3333, 0.0, 0.3482], ["H", 0.1667, 0.1667, 0.3482], ["H", 0.3333, 0.5, 0.3482], ["H", 0.5, 0.8333, 0.3482], ["H", 0.5, 0.3333, 0.3482], ["H", 0.6667, 0.6667, 0.3482], ["H", 0.8333, 0.0, 0.3482], ["H", 0.6667, 0.1667, 0.3482], ["H", 0.8333, 0.5, 0.3482], ["H", 0.0, 0.8333, 0.3482], ["H", 0.0, 0.3333, 0.3482], ["Si", 0.9947, 0.4978, 0.9994], ["Si", 0.1683, 0.8364, 0.9993], ["Si", 0.0023, 0.0015, 0.9998], ["Si", 0.1648, 0.3368, 0.0001], ["Si", 0.3321, 0.6709, 0.001], ["Si", 0.3335, 0.1692, 0.9986], ["Si", 0.4981, 0.5049, 0.9984], ["Si", 0.6676, 0.8369, 0.0], ["Si", 0.5, 0.0031, 0.0009], ["Si", 0.6628, 0.3339, 0.9987], ["Si", 0.8325, 0.6718, 0.0008], ["Si", 0.8313, 0.1698, 0.9998], ["C", 0.1631, 0.6672, 0.0134], ["C", 0.3334, 0.0031, 0.014], ["C", 0.1671, 0.1689, 0.0131], ["C", 0.3329, 0.5036, 0.0143], ["C", 0.5008, 0.8364, 0.0141], ["C", 0.4981, 0.3369, 0.0127], ["C", 0.6642, 0.6689, 0.0139], ["C", 0.835, 0.0032, 0.0134], ["C", 0.6655, 0.1695, 0.0143], ["C", 0.8297, 0.5016, 0.0132], ["C", 0.002, 0.8358, 0.0142], ["C", 0.9975, 0.3339, 0.0142], ["Si", 0.1656, 0.6665, 0.0558], ["Si", 0.3333, 0.0008, 0.0559], ["Si", 0.1669, 0.1669, 0.0556], ["Si", 0.3335, 0.5006, 0.056], ["Si", 0.5004, 0.8338, 0.0562], ["Si", 0.4996, 0.334, 0.0553], ["Si", 0.6657, 0.6667, 0.0559], ["Si", 0.8339, 0.0007, 0.0558], ["Si", 0.6665, 0.1674, 0.0561], ["Si", 0.8325, 0.5, 0.0556], ["Si", 0.0007, 0.8338, 0.056], ["Si", 0.9995, 0.3334, 0.056], ["C", 0.1667, 0.5, 0.07], ["C", 0.3333, 0.8333, 0.07], ["C", 0.1667, 1.0, 0.07], ["C", 0.3333, 0.3333, 0.07], ["C", 0.5, 0.6667, 0.07], ["C", 0.5, 0.1667, 0.07], ["C", 0.6667, 0.5, 0.07], ["C", 0.8333, 0.8333, 0.07], ["C", 0.6667, 1.0, 0.07], ["C", 0.8333, 0.3333, 0.07], ["C", 0.0, 0.6667, 0.07], ["C", 0.0, 0.1667, 0.07], ["Si", 0.1667, 0.5, 0.1122], ["Si", 0.3333, 0.8333, 0.1122], ["Si", 0.1667, 1.0, 0.1122], ["Si", 0.3333, 0.3333, 0.1122], ["Si", 0.5, 0.6667, 0.1122], ["Si", 0.5, 0.1667, 0.1122], ["Si", 0.6667, 0.5, 0.1122], ["Si", 0.8333, 0.8333, 0.1122], ["Si", 0.6667, 1.0, 0.1122], ["Si", 0.8333, 0.3333, 0.1122], ["Si", 0.0, 0.6667, 0.1122], ["Si", 0.0, 0.1667, 0.1122], ["C", 0.1667, 0.6667, 0.1262], ["C", 0.3333, 0.0, 0.1262], ["C", 0.1667, 0.1667, 0.1262], ["C", 0.3333, 0.5, 0.1262], ["C", 0.5, 0.8333, 0.1262], ["C", 0.5, 0.3333, 0.1262], ["C", 0.6667, 0.6667, 0.1262], ["C", 0.8333, 0.0, 0.1262], ["C", 0.6667, 0.1667, 0.1262], ["C", 0.8333, 0.5, 0.1262], ["C", 0.0, 0.8333, 0.1262], ["C", 0.0, 0.3333, 0.1262], ["Si", 0.1667, 0.6667, 0.1682], ["Si", 0.3333, 0.0, 0.1682], ["Si", 0.1667, 0.1667, 0.1682], ["Si", 0.3333, 0.5, 0.1682], ["Si", 0.5, 0.8333, 0.1682], ["Si", 0.5, 0.3333, 0.1682], ["Si", 0.6667, 0.6667, 0.1682], ["Si", 0.8333, 0.0, 0.1682], ["Si", 0.6667, 0.1667, 0.1682], ["Si", 0.8333, 0.5, 0.1682], ["Si", 0.0, 0.8333, 0.1682], ["Si", 0.0, 0.3333, 0.1682], ["C", 1.0, 0.5, 0.1821], ["C", 0.1667, 0.8333, 0.1821], ["C", 0.0, 0.0, 0.1821], ["C", 0.1667, 0.3333, 0.1821], ["C", 0.3333, 0.6667, 0.1821], ["C", 0.3333, 0.1667, 0.1821], ["C", 0.5, 0.5, 0.1821], ["C", 0.6667, 0.8333, 0.1821], ["C", 0.5, 1.0, 0.1821], ["C", 0.6667, 0.3333, 0.1821], ["C", 0.8333, 0.6667, 0.1821], ["C", 0.8333, 0.1667, 0.1821], ["Si", 1.0, 0.5, 0.2243], ["Si", 0.1667, 0.8333, 0.2243], ["Si", 0.0, 0.0, 0.2243], ["Si", 0.1667, 0.3333, 0.2243], ["Si", 0.3333, 0.6667, 0.2243], ["Si", 0.3333, 0.1667, 0.2243], ["Si", 0.5, 0.5, 0.2243], ["Si", 0.6667, 0.8333, 0.2243], ["Si", 0.5, 1.0, 0.2243], ["Si", 0.6667, 0.3333, 0.2243], ["Si", 0.8333, 0.6667, 0.2243], ["Si", 0.8333, 0.1667, 0.2243], ["C", 0.1667, 0.6667, 0.2384], ["C", 0.3333, 0.0, 0.2384], ["C", 0.1667, 0.1667, 0.2384], ["C", 0.3333, 0.5, 0.2384], ["C", 0.5, 0.8333, 0.2384], ["C", 0.5, 0.3333, 0.2384], ["C", 0.6667, 0.6667, 0.2384], ["C", 0.8333, 0.0, 0.2384], ["C", 0.6667, 0.1667, 0.2384], ["C", 0.8333, 0.5, 0.2384], ["C", 0.0, 0.8333, 0.2384], ["C", 0.0, 0.3333, 0.2384], ["H", 0.1667, 0.6667, 0.2622], ["H", 0.3333, 0.0, 0.2622], ["H", 0.1667, 0.1667, 0.2622], ["H", 0.3333, 0.5, 0.2622], ["H", 0.5, 0.8333, 0.2622], ["H", 0.5, 0.3333, 0.2622], ["H", 0.6667, 0.6667, 0.2622], ["H", 0.8333, 0.0, 0.2622], ["H", 0.6667, 0.1667, 0.2622], ["H", 0.8333, 0.5, 0.2622], ["H", 0.0, 0.8333, 0.2622], ["H", 0.0, 0.3333, 0.2622], ["O", 0.8411, 0.0244, 0.8038], ["O", 0.1939, 0.7571, 0.7476], ["Al", 0.4949, 0.6891, 0.8466], ["Ti", 0.1636, 0.172, 0.6685], ["O", 0.9992, 0.2043, 0.6961], ["Ti", 0.7557, 0.0537, 0.836], ["O", 0.4827, 0.5155, 0.9618], ["O", 0.7259, 0.6733, 0.9116], ["O", 0.1384, 0.6403, 0.8013], ["O", 0.6007, 0.3693, 0.826], ["O", 0.9972, 0.3452, 0.7843], ["Ti", 0.1808, 0.69, 0.6736], ["O", 0.6722, 0.9954, 0.6933], ["O", 0.8376, 0.1923, 0.6465], ["O", 0.1294, 0.529, 0.6952], ["O", 0.8183, 0.9947, 0.9179], ["O", 0.3124, 0.1784, 0.6473], ["O", 0.4855, 0.6645, 0.6985], ["O", 0.5364, 0.5671, 0.8683], ["Ti", 0.9773, 0.6321, 0.8327], ["O", 0.7576, 0.1093, 0.7431], ["O", 0.66, 0.1745, 0.9199], ["O", 0.3643, 0.5985, 0.759], ["O", 0.0241, 0.5066, 0.6463], ["O", 0.8955, 0.1267, 0.8632], ["Al", 0.8456, 0.0453, 0.7133], ["O", 0.3125, 0.6417, 0.8552], ["Ti", 0.3446, 0.7305, 0.7349], ["Ti", 0.6987, 0.3406, 0.7975], ["Ti", 0.8905, 0.6641, 0.8943], ["O", 0.3367, 0.1643, 0.9617], ["O", 0.4855, 0.8956, 0.7483], ["O", 0.8414, 0.6968, 0.6468], ["Al", 0.3163, 0.5092, 0.9492], ["O", 0.8509, 0.8834, 0.7039], ["O", 0.295, 0.3064, 0.7531], ["O", 0.5285, 0.3967, 0.7078], ["Ti", 0.1633, 0.023, 0.9322], ["Ti", 0.8885, 0.1542, 0.7743], ["O", 0.6836, 0.8528, 0.9632], ["O", 0.8022, 0.5799, 0.7004], ["O", 0.5426, 0.6119, 0.8145], ["Ti", 0.1191, 0.4679, 0.8117], ["O", 0.2623, 0.4219, 0.8102], ["Al", 0.4446, 0.4863, 0.6869], ["Al", 0.5034, 0.1994, 0.9358], ["O", 0.6136, 0.2479, 0.7601], ["O", 0.6445, 0.8207, 0.6461], ["Ti", 0.8542, 0.3461, 0.9345], ["O", 0.1643, 0.8123, 0.6449], ["Ti", 0.5208, 0.5091, 0.9093], ["Ti", 0.663, 0.012, 0.9347], ["Ti", 0.1782, 0.9327, 0.7272], ["O", 0.1349, 0.3192, 0.6464], ["Ti", 0.0383, 0.7147, 0.7756], ["Ti", 0.5218, 0.8166, 0.6744], ["Al", 0.6814, 0.1423, 0.6705], ["O", 0.2104, 0.6839, 0.9135], ["Ti", 0.8966, 0.764, 0.6851], ["O", 0.81, 0.6186, 0.853], ["Al", 0.9658, 0.1501, 0.8995], ["O", 0.163, 0.0831, 0.7067], ["O", 0.501, 0.8734, 0.9174], ["O", 0.337, 0.0188, 0.9193], ["O", 0.5322, 0.0095, 0.6474], ["O", 0.8639, 0.5309, 0.7939], ["O", 0.0085, 0.9917, 0.9629], ["O", 0.5054, 0.3389, 0.9124], ["O", 0.9723, 0.4749, 0.9635], ["O", 0.6647, 0.3357, 0.6481], ["O", 0.3516, 0.8152, 0.6962], ["Al", 0.0052, 0.3597, 0.6735], ["O", 0.0206, 0.4688, 0.8465], ["O", 0.4994, 0.9983, 0.9642], ["O", 0.2685, 0.349, 0.6952], ["O", 0.7307, 0.2004, 0.8131], ["O", 0.817, 0.1717, 0.9634], ["O", 0.3317, 0.6727, 0.9642], ["O", 0.0349, 0.7947, 0.811], ["O", 0.8643, 0.5043, 0.9099], ["O", 0.9961, 0.1219, 0.7478], ["O", 0.0164, 0.0133, 0.6477], ["O", 0.8286, 0.698, 0.9651], ["O", 0.0691, 0.7044, 0.8696], ["Ti", 0.7015, 0.3932, 0.6879], ["Ti", 0.5675, 0.0869, 0.7351], ["O", 0.8306, 0.3286, 0.6899], ["O", 0.3403, 0.692, 0.6473], ["O", 0.368, 0.0753, 0.7405], ["O", 0.5475, 0.4379, 0.7712], ["Ti", 0.1609, 0.592, 0.8785], ["Al", 0.1507, 0.2336, 0.7247], ["Al", 0.6265, 0.5354, 0.8383], ["O", 0.6516, 0.3209, 0.9624], ["O", 0.1731, 0.3541, 0.9644], ["O", 0.9738, 0.3144, 0.9117], ["O", 0.1862, 0.848, 0.963], ["O", 0.0825, 0.7951, 0.6967], ["Ti", 0.8288, 0.8301, 0.939], ["O", 0.9971, 0.8437, 0.916], ["O", 0.0391, 0.8659, 0.7549], ["O", 0.3503, 0.5075, 0.9118], ["Ti", 0.4592, 0.2948, 0.7433], ["Ti", 0.3324, 0.8469, 0.9349], ["Ti", 0.4059, 0.4881, 0.7823], ["O", 0.6092, 0.8766, 0.8465], ["O", 0.5758, 0.1765, 0.6996], ["O", 0.12, 0.1314, 0.9098], ["O", 0.4949, 0.4984, 0.6494]]}, "structure_after_r2scan": {"lattice_angstrom": [[9.228, 5.328, 0.0], [-9.228, 5.328, 0.0], [0.0, 0.0, 44.9]], "sites_fractional": [["Si", 0.0053, 0.5009, 0.6104], ["Si", 0.1662, 0.829, 0.6099], ["Si", 0.0027, 0.9992, 0.6108], ["Si", 0.1621, 0.3305, 0.6106], ["Si", 0.3348, 0.6697, 0.6095], ["Si", 0.3323, 0.1669, 0.6105], ["Si", 0.4996, 0.4989, 0.6132], ["Si", 0.6654, 0.8313, 0.6097], ["Si", 0.5044, 0.0009, 0.6109], ["Si", 0.6675, 0.3319, 0.6114], ["Si", 0.8353, 0.6703, 0.6109], ["Si", 0.8355, 0.1687, 0.6103], ["C", 0.1681, 0.6656, 0.5952], ["C", 0.3351, 0.0001, 0.5978], ["C", 0.1667, 0.1669, 0.5961], ["C", 0.3329, 0.4991, 0.5981], ["C", 0.5011, 0.8345, 0.5957], ["C", 0.5013, 0.3337, 0.5978], ["C", 0.6657, 0.6644, 0.5971], ["C", 0.8346, 0.9997, 0.5975], ["C", 0.6681, 0.1676, 0.5964], ["C", 0.8349, 0.5008, 0.5983], ["C", 0.0014, 0.8338, 0.5962], ["C", 0.9999, 0.3333, 0.5958], ["Si", 0.1668, 0.6661, 0.5539], ["Si", 0.3338, 0.0001, 0.5549], ["Si", 0.1664, 0.1666, 0.5543], ["Si", 0.3332, 0.4996, 0.555], ["Si", 0.5, 0.8337, 0.5541], ["Si", 0.5003, 0.3336, 0.555], ["Si", 0.6661, 0.6657, 0.5548], ["Si", 0.8337, 0.9999, 0.5547], ["Si", 0.6667, 0.1669, 0.5544], ["Si", 0.8335, 0.5, 0.555], ["Si", 0.0001, 0.8335, 0.5544], ["Si", 0.0, 0.3334, 0.5541], ["C", 0.1667, 0.5, 0.5404], ["C", 0.3333, 0.8333, 0.5404], ["C", 0.1667, 1.0, 0.5404], ["C", 0.3333, 0.3333, 0.5404], ["C", 0.5, 0.6667, 0.5404], ["C", 0.5, 0.1667, 0.5404], ["C", 0.6667, 0.5, 0.5404], ["C", 0.8333, 0.8333, 0.5404], ["C", 0.6667, 1.0, 0.5404], ["C", 0.8333, 0.3333, 0.5404], ["C", 0.0, 0.6667, 0.5404], ["C", 0.0, 0.1667, 0.5404], ["Si", 0.1667, 0.5, 0.4982], ["Si", 0.3333, 0.8333, 0.4982], ["Si", 0.1667, 1.0, 0.4982], ["Si", 0.3333, 0.3333, 0.4982], ["Si", 0.5, 0.6667, 0.4982], ["Si", 0.5, 0.1667, 0.4982], ["Si", 0.6667, 0.5, 0.4982], ["Si", 0.8333, 0.8333, 0.4982], ["Si", 0.6667, 1.0, 0.4982], ["Si", 0.8333, 0.3333, 0.4982], ["Si", 0.0, 0.6667, 0.4982], ["Si", 0.0, 0.1667, 0.4982], ["C", 0.1667, 0.6667, 0.4841], ["C", 0.3333, 0.0, 0.4841], ["C", 0.1667, 0.1667, 0.4841], ["C", 0.3333, 0.5, 0.4841], ["C", 0.5, 0.8333, 0.4841], ["C", 0.5, 0.3333, 0.4841], ["C", 0.6667, 0.6667, 0.4841], ["C", 0.8333, 0.0, 0.4841], ["C", 0.6667, 0.1667, 0.4841], ["C", 0.8333, 0.5, 0.4841], ["C", 0.0, 0.8333, 0.4841], ["C", 0.0, 0.3333, 0.4841], ["Si", 0.1667, 0.6667, 0.4421], ["Si", 0.3333, 0.0, 0.4421], ["Si", 0.1667, 0.1667, 0.4421], ["Si", 0.3333, 0.5, 0.4421], ["Si", 0.5, 0.8333, 0.4421], ["Si", 0.5, 0.3333, 0.4421], ["Si", 0.6667, 0.6667, 0.4421], ["Si", 0.8333, 0.0, 0.4421], ["Si", 0.6667, 0.1667, 0.4421], ["Si", 0.8333, 0.5, 0.4421], ["Si", 0.0, 0.8333, 0.4421], ["Si", 0.0, 0.3333, 0.4421], ["C", 1.0, 0.5, 0.4282], ["C", 0.1667, 0.8333, 0.4282], ["C", 0.0, 0.0, 0.4282], ["C", 0.1667, 0.3333, 0.4282], ["C", 0.3333, 0.6667, 0.4282], ["C", 0.3333, 0.1667, 0.4282], ["C", 0.5, 0.5, 0.4282], ["C", 0.6667, 0.8333, 0.4282], ["C", 0.5, 1.0, 0.4282], ["C", 0.6667, 0.3333, 0.4282], ["C", 0.8333, 0.6667, 0.4282], ["C", 0.8333, 0.1667, 0.4282], ["Si", 1.0, 0.5, 0.386], ["Si", 0.1667, 0.8333, 0.386], ["Si", 0.0, 0.0, 0.386], ["Si", 0.1667, 0.3333, 0.386], ["Si", 0.3333, 0.6667, 0.386], ["Si", 0.3333, 0.1667, 0.386], ["Si", 0.5, 0.5, 0.386], ["Si", 0.6667, 0.8333, 0.386], ["Si", 0.5, 1.0, 0.386], ["Si", 0.6667, 0.3333, 0.386], ["Si", 0.8333, 0.6667, 0.386], ["Si", 0.8333, 0.1667, 0.386], ["C", 0.1667, 0.6667, 0.372], ["C", 0.3333, 0.0, 0.372], ["C", 0.1667, 0.1667, 0.372], ["C", 0.3333, 0.5, 0.372], ["C", 0.5, 0.8333, 0.372], ["C", 0.5, 0.3333, 0.372], ["C", 0.6667, 0.6667, 0.372], ["C", 0.8333, 0.0, 0.372], ["C", 0.6667, 0.1667, 0.372], ["C", 0.8333, 0.5, 0.372], ["C", 0.0, 0.8333, 0.372], ["C", 0.0, 0.3333, 0.372], ["H", 0.1667, 0.6667, 0.3482], ["H", 0.3333, 0.0, 0.3482], ["H", 0.1667, 0.1667, 0.3482], ["H", 0.3333, 0.5, 0.3482], ["H", 0.5, 0.8333, 0.3482], ["H", 0.5, 0.3333, 0.3482], ["H", 0.6667, 0.6667, 0.3482], ["H", 0.8333, 0.0, 0.3482], ["H", 0.6667, 0.1667, 0.3482], ["H", 0.8333, 0.5, 0.3482], ["H", 0.0, 0.8333, 0.3482], ["H", 0.0, 0.3333, 0.3482], ["Si", 0.9947, 0.4954, 0.9997], ["Si", 0.1677, 0.8318, 0.999], ["Si", 0.0018, 0.9982, 0.9995], ["Si", 0.1652, 0.3347, 0.9998], ["Si", 0.3318, 0.6678, 0.0007], ["Si", 0.3314, 0.1645, 0.9987], ["Si", 0.4986, 0.5017, 0.9989], ["Si", 0.6673, 0.8346, 0.0001], ["Si", 0.4991, 0.0027, 0.0005], ["Si", 0.665, 0.3317, 0.9993], ["Si", 0.8321, 0.6696, 0.0009], ["Si", 0.832, 0.1674, 0.9997], ["C", 0.1633, 0.6639, 0.0133], ["C", 0.3319, 0.9996, 0.014], ["C", 0.1663, 0.1668, 0.0128], ["C", 0.3331, 0.5014, 0.0142], ["C", 0.5, 0.8351, 0.0134], ["C", 0.4984, 0.3333, 0.0123], ["C", 0.6642, 0.6669, 0.014], ["C", 0.8351, 0.001, 0.0132], ["C", 0.6661, 0.1671, 0.0143], ["C", 0.8304, 0.5003, 0.0132], ["C", 0.002, 0.8332, 0.0139], ["C", 0.998, 0.3319, 0.014], ["Si", 0.1656, 0.6658, 0.0558], ["Si", 0.3329, 1.0, 0.0559], ["Si", 0.1666, 0.1664, 0.0555], ["Si", 0.3334, 0.5003, 0.056], ["Si", 0.5001, 0.8336, 0.0559], ["Si", 0.4996, 0.3331, 0.0553], ["Si", 0.6657, 0.6665, 0.056], ["Si", 0.834, 0.0004, 0.0557], ["Si", 0.6665, 0.1668, 0.0561], ["Si", 0.8326, 0.4999, 0.0558], ["Si", 0.0008, 0.8334, 0.0559], ["Si", 0.9995, 0.3329, 0.0559], ["C", 0.1667, 0.5, 0.07], ["C", 0.3333, 0.8333, 0.07], ["C", 0.1667, 1.0, 0.07], ["C", 0.3333, 0.3333, 0.07], ["C", 0.5, 0.6667, 0.07], ["C", 0.5, 0.1667, 0.07], ["C", 0.6667, 0.5, 0.07], ["C", 0.8333, 0.8333, 0.07], ["C", 0.6667, 1.0, 0.07], ["C", 0.8333, 0.3333, 0.07], ["C", 0.0, 0.6667, 0.07], ["C", 0.0, 0.1667, 0.07], ["Si", 0.1667, 0.5, 0.1122], ["Si", 0.3333, 0.8333, 0.1122], ["Si", 0.1667, 1.0, 0.1122], ["Si", 0.3333, 0.3333, 0.1122], ["Si", 0.5, 0.6667, 0.1122], ["Si", 0.5, 0.1667, 0.1122], ["Si", 0.6667, 0.5, 0.1122], ["Si", 0.8333, 0.8333, 0.1122], ["Si", 0.6667, 1.0, 0.1122], ["Si", 0.8333, 0.3333, 0.1122], ["Si", 0.0, 0.6667, 0.1122], ["Si", 0.0, 0.1667, 0.1122], ["C", 0.1667, 0.6667, 0.1262], ["C", 0.3333, 0.0, 0.1262], ["C", 0.1667, 0.1667, 0.1262], ["C", 0.3333, 0.5, 0.1262], ["C", 0.5, 0.8333, 0.1262], ["C", 0.5, 0.3333, 0.1262], ["C", 0.6667, 0.6667, 0.1262], ["C", 0.8333, 0.0, 0.1262], ["C", 0.6667, 0.1667, 0.1262], ["C", 0.8333, 0.5, 0.1262], ["C", 0.0, 0.8333, 0.1262], ["C", 0.0, 0.3333, 0.1262], ["Si", 0.1667, 0.6667, 0.1682], ["Si", 0.3333, 0.0, 0.1682], ["Si", 0.1667, 0.1667, 0.1682], ["Si", 0.3333, 0.5, 0.1682], ["Si", 0.5, 0.8333, 0.1682], ["Si", 0.5, 0.3333, 0.1682], ["Si", 0.6667, 0.6667, 0.1682], ["Si", 0.8333, 0.0, 0.1682], ["Si", 0.6667, 0.1667, 0.1682], ["Si", 0.8333, 0.5, 0.1682], ["Si", 0.0, 0.8333, 0.1682], ["Si", 0.0, 0.3333, 0.1682], ["C", 1.0, 0.5, 0.1821], ["C", 0.1667, 0.8333, 0.1821], ["C", 0.0, 0.0, 0.1821], ["C", 0.1667, 0.3333, 0.1821], ["C", 0.3333, 0.6667, 0.1821], ["C", 0.3333, 0.1667, 0.1821], ["C", 0.5, 0.5, 0.1821], ["C", 0.6667, 0.8333, 0.1821], ["C", 0.5, 1.0, 0.1821], ["C", 0.6667, 0.3333, 0.1821], ["C", 0.8333, 0.6667, 0.1821], ["C", 0.8333, 0.1667, 0.1821], ["Si", 1.0, 0.5, 0.2243], ["Si", 0.1667, 0.8333, 0.2243], ["Si", 0.0, 0.0, 0.2243], ["Si", 0.1667, 0.3333, 0.2243], ["Si", 0.3333, 0.6667, 0.2243], ["Si", 0.3333, 0.1667, 0.2243], ["Si", 0.5, 0.5, 0.2243], ["Si", 0.6667, 0.8333, 0.2243], ["Si", 0.5, 1.0, 0.2243], ["Si", 0.6667, 0.3333, 0.2243], ["Si", 0.8333, 0.6667, 0.2243], ["Si", 0.8333, 0.1667, 0.2243], ["C", 0.1667, 0.6667, 0.2384], ["C", 0.3333, 0.0, 0.2384], ["C", 0.1667, 0.1667, 0.2384], ["C", 0.3333, 0.5, 0.2384], ["C", 0.5, 0.8333, 0.2384], ["C", 0.5, 0.3333, 0.2384], ["C", 0.6667, 0.6667, 0.2384], ["C", 0.8333, 0.0, 0.2384], ["C", 0.6667, 0.1667, 0.2384], ["C", 0.8333, 0.5, 0.2384], ["C", 0.0, 0.8333, 0.2384], ["C", 0.0, 0.3333, 0.2384], ["H", 0.1667, 0.6667, 0.2622], ["H", 0.3333, 0.0, 0.2622], ["H", 0.1667, 0.1667, 0.2622], ["H", 0.3333, 0.5, 0.2622], ["H", 0.5, 0.8333, 0.2622], ["H", 0.5, 0.3333, 0.2622], ["H", 0.6667, 0.6667, 0.2622], ["H", 0.8333, 0.0, 0.2622], ["H", 0.6667, 0.1667, 0.2622], ["H", 0.8333, 0.5, 0.2622], ["H", 0.0, 0.8333, 0.2622], ["H", 0.0, 0.3333, 0.2622], ["O", 0.8306, 0.9724, 0.8037], ["O", 0.2194, 0.7373, 0.7454], ["Al", 0.4615, 0.6147, 0.847], ["Ti", 0.1684, 0.1557, 0.6696], ["O", 0.0052, 0.1863, 0.6975], ["Ti", 0.7355, 0.982, 0.8367], ["O", 0.4842, 0.5095, 0.9624], ["O", 0.7158, 0.667, 0.9117], ["O", 0.1861, 0.5915, 0.7926], ["O", 0.6654, 0.365, 0.8245], ["O", 0.938, 0.2942, 0.7941], ["Ti", 0.1794, 0.6815, 0.6738], ["O", 0.6668, 0.9995, 0.6935], ["O", 0.8383, 0.1833, 0.6468], ["O", 0.1438, 0.5206, 0.6946], ["O", 0.8209, 0.9961, 0.9185], ["O", 0.3163, 0.1715, 0.6472], ["O", 0.4774, 0.6555, 0.6971], ["O", 0.5259, 0.5077, 0.8678], ["Ti", 0.962, 0.6053, 0.8343], ["O", 0.7814, 0.0753, 0.7433], ["O", 0.6613, 0.1652, 0.9197], ["O", 0.384, 0.5617, 0.7538], ["O", 0.0288, 0.5018, 0.6467], ["O", 0.8806, 0.0842, 0.8626], ["Al", 0.8387, 0.0287, 0.7085], ["O", 0.2664, 0.5394, 0.8532], ["Ti", 0.3647, 0.6991, 0.7314], ["Ti", 0.7401, 0.2812, 0.801], ["Ti", 0.8847, 0.6524, 0.8945], ["O", 0.3317, 0.151, 0.9619], ["O", 0.5077, 0.8655, 0.7448], ["O", 0.8415, 0.6866, 0.6472], ["Al", 0.3215, 0.5039, 0.9488], ["O", 0.8515, 0.8722, 0.7026], ["O", 0.3247, 0.2723, 0.7505], ["O", 0.5445, 0.3985, 0.7066], ["Ti", 0.1583, 0.0131, 0.9319], ["Ti", 0.9016, 0.1181, 0.7765], ["O", 0.6814, 0.8483, 0.9632], ["O", 0.8176, 0.5804, 0.7011], ["O", 0.5207, 0.5492, 0.8145], ["Ti", 0.1276, 0.4369, 0.8136], ["O", 0.2409, 0.3635, 0.8021], ["Al", 0.4485, 0.4764, 0.6869], ["Al", 0.4933, 0.1682, 0.938], ["O", 0.6456, 0.2157, 0.7638], ["O", 0.6462, 0.8216, 0.6461], ["Ti", 0.8351, 0.3432, 0.9367], ["O", 0.1596, 0.805, 0.6453], ["Ti", 0.5205, 0.4839, 0.9098], ["Ti", 0.6635, 0.0038, 0.9353], ["Ti", 0.2017, 0.906, 0.7295], ["O", 0.136, 0.3093, 0.6472], ["Ti", 0.0886, 0.6974, 0.7799], ["Ti", 0.513, 0.8121, 0.6723], ["Al", 0.681, 0.1487, 0.6692], ["O", 0.2131, 0.6565, 0.9106], ["Ti", 0.9105, 0.7611, 0.6844], ["O", 0.808, 0.6213, 0.8529], ["Al", 0.9656, 0.1448, 0.8975], ["O", 0.1731, 0.0618, 0.7063], ["O", 0.4977, 0.8631, 0.9189], ["O", 0.3257, 0.997, 0.9189], ["O", 0.53, 0.0059, 0.6475], ["O", 0.9125, 0.5436, 0.7935], ["O", 0.0073, 0.985, 0.9625], ["O", 0.4993, 0.3126, 0.9155], ["O", 0.9676, 0.4698, 0.9634], ["O", 0.6655, 0.3155, 0.6488], ["O", 0.3542, 0.8109, 0.6952], ["Al", 0.0152, 0.3503, 0.6735], ["O", 0.0003, 0.4518, 0.8441], ["O", 0.499, 0.009, 0.9635], ["O", 0.2751, 0.3335, 0.6959], ["O", 0.6849, 0.1139, 0.8195], ["O", 0.8197, 0.1704, 0.963], ["O", 0.3305, 0.6662, 0.9636], ["O", 0.1058, 0.7674, 0.8177], ["O", 0.8327, 0.4834, 0.9126], ["O", 0.0488, 0.1405, 0.7559], ["O", 0.0183, 0.0044, 0.6476], ["O", 0.8256, 0.6908, 0.965], ["O", 0.0398, 0.6526, 0.8752], ["Ti", 0.7173, 0.3979, 0.6881], ["Ti", 0.587, 0.0609, 0.7348], ["O", 0.8425, 0.3268, 0.6897], ["O", 0.3429, 0.6917, 0.6464], ["O", 0.3951, 0.0482, 0.7413], ["O", 0.567, 0.4149, 0.7689], ["Ti", 0.1191, 0.5162, 0.8816], ["Al", 0.1694, 0.2117, 0.7257], ["Al", 0.6295, 0.499, 0.8371], ["O", 0.6621, 0.316, 0.9625], ["O", 0.1744, 0.3524, 0.964], ["O", 0.9977, 0.3336, 0.9031], ["O", 0.1808, 0.8318, 0.9625], ["O", 0.0869, 0.777, 0.6982], ["Ti", 0.8228, 0.8197, 0.9388], ["O", 0.9899, 0.8329, 0.9154], ["O", 0.0821, 0.8544, 0.7598], ["O", 0.3576, 0.4948, 0.9117], ["Ti", 0.4959, 0.2772, 0.7412], ["Ti", 0.3179, 0.819, 0.9332], ["Ti", 0.4074, 0.4434, 0.7785], ["O", 0.5837, 0.8031, 0.8471], ["O", 0.5931, 0.19, 0.7042], ["O", 0.1178, 0.1226, 0.909], ["O", 0.4975, 0.4944, 0.6493]]}, "definitions": "The barrier for holes is the channel's valence edge less the insulator's, and that for electrons is the insulator's conduction edge less the channel's. By our own rule, the glass's valence edge passes over one filled level for every 20 anions, which in oxides usually puts it 0.2 to 0.7 eV under the highest, and with nitrogen can put it further. Its conduction edge passes over up to as many empty levels that are spread over fewer than ten atoms.", "run_times": ["r²SCAN and HSE06 on the channel's crystal (8 atoms): 8 s on 16 vCPUs (Intel Xeon).", "melt, quench and vibrations of the glass with PET-MAD, 6 runs (114 atoms): 1,011 to 3,259 s each on 4 vCPUs (AMD EPYC, Intel Xeon).", "r²SCAN relaxation of the glass in the DFT code, 6 runs (114 atoms): 155 to 1,145 s each on 16 vCPUs (AMD EPYC, Intel Xeon).", "levels of the glass in the DFT code, once with HSE06 and twice with dielectric-dependent PBE0, 6 runs (114 atoms): 428 to 789 s each on 16 vCPUs (AMD EPYC, Intel Xeon).", "melt and quench of the insulator on the channel with PET-MAD, 10 runs (277 atoms): 610 to 2,053 s each on 16 vCPUs (AMD EPYC, Intel Xeon).", "r²SCAN relaxation of the stack in the DFT code, 10 runs (373 atoms): 211 to 459 s each on 16 vCPUs (AMD EPYC, Intel Xeon)."]}